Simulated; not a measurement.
{"formula": "PdPt2Bi2", "space_group": "R-3m", "property": "plasma frequency and Fermi velocity", "method": {"name": "r²SCAN", "program": "The DFT code and BoltzTraP2 26.3.1", "known_error": "In our tests on 28 metals, its plasma frequencies missed the measured ones by 13% in the median and were mostly too high, most of all in the magnets Fe and FeSn, at 1.7 and 2.6 times the measured."}, "notes": ["BoltzTraP2 interpolated the bands from 213 irreducible k-points. The sums over the Fermi surface are at 300 K, without spin–orbit coupling. The plasma frequency is Drude's, unscreened. All electrons are taken to have one mean free path λ, which isn't calculated. Correlations that make electrons heavier are left out."], "structure": {"cell": {"a": 4.199, "c": 21}, "sites": [["Pd", "3a", 0, 0, 0], ["Pt", "6c", 0, 0, 0.1352], ["Bi", "6c", 0, 0, 0.4081]], "relaxed_in": "r²SCAN", "starting_structure": "a calculated one from the Alexandria database"}, "values": {"plasma_frequency_eV": 6.71, "rms_fermi_velocity_1e5_m_per_s": 9.91, "resistivity_times_mean_free_path_1e-16_ohm_m2": 11.0, "lowest_plasma_frequency_eV": 5.23, "highest_plasma_frequency_eV": 7.33, "resistivity_times_mean_free_path_along_best_axis_1e-16_ohm_m2": 9.15, "resistivity_times_mean_free_path_along_worst_axis_1e-16_ohm_m2": 18.6}, "ground_state": {"method": "r²SCAN", "program": "dft", "energy_above_hull_meV_per_atom": 14, "magnetic_order": "none"}, "notes_on_the_results": {"notes": ["The plasma frequency is 7.33 eV in the ab plane and 5.23 along c, with a root mean square of 6.71. On their own k-mesh, these sums have 0.37 states per eV and atom at the Fermi level.", "The resistivity times λ is 9.15 × 10⁻¹⁶ Ω m² in the ab plane and 18.6 along c, with a harmonic mean of 11.0."]}, "run_times": {"this_property": ["r²SCAN single point with band energies, 3 runs (5 atoms, 500 k-points): from 12 s (bands at 98 k-points) to 23 s (bands at 320 k-points) on 4 vCPUs (AMD EPYC), summing to 51 s.", "BoltzTraP2, band interpolation and Boltzmann transport, 2 runs (5 atoms, 4 bands): 7 s (213 irreducible k-points) and 10 s (98 irreducible k-points) on 4 vCPUs (AMD EPYC).", "Together these used 4.5 vCPU-minutes."]}}